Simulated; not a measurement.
{"formula": "BaSrO2", "space_group": "P4/mmm", "property": "orbital make-up of the electronic states", "method": {"name": "r²SCAN, with Löwdin's projections of the states", "program": "our DFT code", "known_error": "In our tests on 61 crystals, our DFT code and VASP agreed within 0.05 eV on a centre and 1 point on a share nine times in ten, but another choice of orbitals often changes a share by 10 to 60% of itself, and typically moves a centre by 0.1 eV, or by 0.3 for an early metal's d and 0.7 for a metal's p."}, "notes": ["Our DFT code projects the states on free atoms' orbitals, made orthogonal by Löwdin's method, and our own script averages over energy, so counts and shares are approximate.", "A shell's centre is the mean energy of the middle 80% of its filled states, over all its element's atoms, and its marks are the means around their 10% and 90% points. Its count includes its share of the bonds, so a formally empty shell has one too.", "What a shell has below the lowest energy that is counted, as in the 2s bands of N, O and F, is left out, so its count can be short.", "Energies are from the valence-band top, and states are counted down to −12 eV, or −17 for Ba 5p. A shell may have gaps between its marks, so its centre is a mean and needn't be a level. Weight in a distant band can pull a mark far out, and the centre too.", "The shares of the highest filled and the lowest empty state are means over any states that are degenerate with them. Those within 0.3 eV can differ, since a flatter band nearby can outweigh that state.", "The rest of the states lies in shells that aren't named, such as most elements' outer s, or in no orbital, as between the atoms. Most metals' empty p shells aren't projected on, so their neighbours' counts and shares take in part of that weight.", "The empty d shells of Ba and Sr are projected on for the shares, and not for the counts.", "The d shells of Ba and Sr are wide enough to take in part of the neighbours' states, so their weight in the filled states can be too high.", "These states are calculated without spin–orbit coupling, which would split Ba 5p.", "The remaining notes are on the crystal's structure and ground state.", "The gap in r²SCAN is typically 20 to 30% too narrow, by our tests."], "caution": "The crystal's structure or ground state is in some doubt; see the notes after the results.", "values": {"filled_shells": {"Ba 5p": {"electrons_per_atom": 5.9, "centre_eV": -10.75, "lower_mark_eV": -11.3, "upper_mark_eV": -9.7}, "O 2p": {"electrons_per_atom": 5.4, "centre_eV": -1.27, "lower_mark_eV": -2.0, "upper_mark_eV": -0.5}}, "shares_within_0.3_eV_of_the_valence_band_top_percent": {"O 2p": 86, "Sr 4d": 2, "Ba 5d": 2, "the rest": 10}, "shares_within_0.3_eV_of_the_conduction_band_bottom_percent": {"Ba 5d": 53, "Sr 4d": 45, "O 2p": 1, "the rest": 1}, "shares_of_the_highest_filled_state_percent": {"O 2p": 91, "the rest": 9}, "shares_of_the_lowest_empty_state_percent": {"Ba 5d": 57, "Sr 4d": 42}}, "structure": {"cell": {"a": 3.8, "c": 5.368}, "sites": [["Ba", "1a", 0, 0, 0], ["Sr", "1d", 0.5, 0.5, 0.5], ["O", "1b", 0, 0, 0.5], ["O", "1c", 0.5, 0.5, 0]], "relaxed_in": "r²SCAN", "starting_structure": "a calculated one from the Materials Project"}, "ground_state": {"method": "r²SCAN", "program": "our DFT code", "energy_above_hull_meV_per_atom": 52, "magnetic_order": "none"}, "notes_on_the_results": {"notes": ["The highest energy at which Ba 5p holds most of the states is −10.32 eV, and the next band begins 7.60 eV above that.", "The remaining notes are on the crystal's structure and ground state.", "Another structure of this formula, one from the Materials Project in space group R-3m, lies 29 meV per atom below the crystal."]}, "run_times": {"this_property": ["Our DFT code, r²SCAN single point with density of states, 2 runs (4 atoms, 245 k-points, 2,475-point k-mesh for the density of states): 10 to 11 s each on 4 vCPUs (AMD EPYC).", "Of these, the runs added for the analysis of the shells (methods run: r²SCAN) used 40 vCPU-seconds.", "Of these, the runs added for the analysis of the band edges (methods run: r²SCAN) used 44 vCPU-seconds.", "A calculation may also rest on runs that weren't added for it."]}}